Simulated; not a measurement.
{"formula": "YbTaO4", "space_group": "P2/c", "property": "phonon spectrum", "method": {"name": "harmonic phonons by finite displacements in r²SCAN", "program": "The DFT code for the forces and phonopy 4.13 for the interpolation, with our own scripts for the force constants and sums", "known_error": "In our tests of r²SCAN on magnetic insulators, mostly with a U, the highest optical frequency at Γ, without any longitudinal shift, was typically 1% from the measured one and at worst 35% (17 crystals), and the entropy, which lacks the spins' part, up to 22% too low (4)."}, "notes": ["The force constants are from frozen waves at 8 distinct wavevectors, on a superlattice that is at least 10 Å across.", "The LO–TO splitting is from Born charges and ε∞ found by perturbation theory with PBEsol+U, on the crystal as relaxed in PBEsol+U, with a U of 5.4 eV on Yb, so the longitudinal modes and the highest frequency are less sure than the rest.", "The optical frequencies at Γ are without the shift of the longitudinal modes.", "The sums over the modes are given whether or not the crystal survives to each temperature, and leave out anharmonicity, thermal expansion and the spins' part.", "An instability between the calculated wavevectors could be missed, as could a weak one to a uniform strain.", "The Debye temperature is that of a Debye spectrum with the same mean frequency, and can lie far from the usual one, which rests on the sound waves.", "The dispersion's lines are in the reciprocal axes of the conventional cell, and run from Γ up to the wave that doubles the primitive cell. A point with * is interpolated, which is least sure for the lowest branches, and can make a real mode imaginary. At ζ = 0 the longitudinal modes have their shift for that direction.", "Wavevectors q are in the reciprocal axes of the conventional cell.", "The values leave out spin–orbit coupling.", "The remaining notes are on the crystal's structure and ground state.", "r²SCAN binds trivalent Yb too weakly, by about 0.6 eV for each Yb atom beyond its usual error, and divalent YbCl₂ by 0.4, in our tests against measurement. It also puts Yb's filled 4f levels too high, which narrows the gap of a compound of divalent Yb or closes it.", "Beside the open 4f shell of trivalent Ce, Eu or Yb, the gap in r²SCAN usually opens at the 4f levels, and was 4 to 8 times too narrow in our tests on five oxides.", "With spin–orbit coupling a gap in r²SCAN is usually too narrow, so it needn't be nearer the real one than the gap without.", "r²SCAN can choose the wrong magnetic order, or give one to a crystal that really has none."], "caution": "The crystal's structure or ground state is in some doubt; see the notes after the results.", "structure": {"cell": {"a": 5.073, "b": 5.389, "c": 5.248, "beta": 96.17}, "sites": [["Yb", "2e", 0, 0.2346, 0.25], ["Ta", "2f", 0.5, 0.6994, 0.25], ["O", "4g", 0.2502, 0.0778, 0.5942], ["O", "4g", 0.2656, 0.4379, 0.9923]], "relaxed_in": "r²SCAN", "starting_structure": "a calculated one from the Materials Project"}, "values": {"has_imaginary_modes": false, "highest_frequency_cm-1": 822, "optical_frequencies_at_gamma_cm-1": [103, 107, 123, 133, 136, 144, 152, 180, 181, 194, 220, 257, 263, 281, 285, 303, 316, 359, 388, 415, 416, 430, 507, 510, 528, 544, 610, 647, 661, 666, 693, 797, 811], "highest_longitudinal_frequency_at_gamma_cm-1": 822, "frequencies_at_zone_boundary_cm-1": {"q = (0, 1/2, 0)": [63, 67, 90, 95, 106, 122, 129, 151, 159, 159, 174, 184, 215, 247, 269, 269, 296, 322, 329, 330, 349, 358, 438, 445, 464, 499, 500, 522, 532, 647, 662, 687, 689, 691, 817, 821], "q = (0, 0, 1/2)": [69, 69, 88, 88, 123, 123, 147, 147, 165, 165, 192, 192, 227, 227, 263, 263, 280, 280, 346, 346, 358, 358, 393, 393, 488, 488, 521, 521, 603, 603, 663, 663, 722, 722, 802, 802], "q = (1/2, 0, 0)": [74, 78, 86, 93, 120, 133, 149, 151, 152, 157, 174, 184, 216, 228, 248, 252, 261, 277, 350, 362, 365, 385, 407, 436, 481, 490, 499, 530, 598, 626, 631, 632, 655, 788, 818, 822], "q = (1/2, 1/2, 0)": [79, 84, 100, 109, 115, 122, 144, 149, 158, 161, 190, 193, 228, 236, 265, 272, 300, 320, 332, 361, 378, 401, 424, 429, 456, 465, 509, 521, 618, 619, 632, 634, 645, 776, 790, 822], "q = (1/2, 0, 1/2)": [85, 85, 99, 99, 120, 120, 131, 131, 181, 181, 190, 190, 242, 242, 261, 261, 301, 301, 346, 346, 377, 377, 400, 400, 478, 478, 519, 519, 595, 595, 632, 632, 726, 726, 809, 809], "q = (1/2, 1/2, 1/2)": [88, 88, 97, 97, 107, 107, 125, 125, 188, 188, 203, 203, 256, 256, 277, 277, 303, 303, 351, 351, 388, 388, 440, 440, 452, 452, 507, 507, 599, 599, 639, 639, 708, 708, 806, 806], "q = (0, 1/2, 1/2)": [97, 97, 101, 101, 128, 128, 144, 144, 161, 161, 185, 185, 243, 243, 284, 284, 315, 315, 331, 331, 372, 372, 435, 435, 457, 457, 503, 503, 574, 574, 657, 657, 719, 719, 816, 816]}, "dispersion_cm-1": {"(ζ, 0, 0)": {"ζ = 0": [0, 0, 0, 103, 107, 123, 133, 139, 144, 160, 180, 181, 220, 235, 257, 263, 281, 285, 316, 359, 362, 388, 415, 420, 430, 507, 510, 544, 559, 610, 661, 666, 693, 793, 797, 811], "ζ = 1/4*": [42, 45, 92, 102, 114, 119, 130, 141, 146, 162, 180, 182, 218, 232, 253, 265, 267, 281, 329, 363, 364, 385, 410, 428, 449, 503, 508, 536, 574, 616, 645, 654, 675, 791, 809, 817], "ζ = 1/2": [74, 78, 86, 93, 120, 133, 149, 151, 152, 157, 174, 184, 216, 228, 248, 252, 261, 277, 350, 362, 365, 385, 407, 436, 481, 490, 499, 530, 598, 626, 631, 632, 655, 788, 818, 822]}, "(0, ζ, 0)": {"ζ = 0": [0, 0, 0, 103, 107, 123, 136, 137, 144, 152, 180, 181, 194, 220, 257, 281, 285, 294, 303, 321, 359, 415, 416, 430, 475, 507, 510, 528, 551, 647, 661, 666, 693, 706, 811, 822], "ζ = 1/4*": [37, 42, 66, 101, 113, 115, 136, 143, 148, 158, 180, 187, 205, 233, 264, 279, 290, 293, 315, 326, 355, 391, 420, 441, 471, 505, 514, 525, 535, 647, 661, 674, 692, 701, 813, 822], "ζ = 1/2": [63, 67, 90, 95, 106, 122, 129, 151, 159, 159, 174, 184, 215, 247, 269, 269, 296, 322, 329, 330, 349, 358, 438, 445, 464, 499, 500, 522, 532, 647, 662, 687, 689, 691, 817, 821]}, "(0, 0, ζ)": {"ζ = 0": [0, 0, 0, 103, 107, 123, 133, 144, 144, 157, 180, 181, 196, 220, 257, 263, 281, 285, 316, 348, 359, 388, 415, 430, 468, 507, 510, 544, 595, 610, 661, 666, 693, 728, 797, 811], "ζ = 1/4*": [40, 46, 85, 105, 107, 120, 131, 136, 161, 162, 188, 191, 205, 232, 251, 263, 278, 304, 311, 350, 361, 374, 398, 419, 476, 507, 513, 530, 597, 609, 662, 666, 704, 728, 798, 808], "ζ = 1/2": [69, 69, 88, 88, 123, 123, 147, 147, 165, 165, 192, 192, 227, 227, 263, 263, 280, 280, 346, 346, 358, 358, 393, 393, 488, 488, 521, 521, 603, 603, 663, 663, 722, 722, 802, 802]}}, "density_of_states": {"bin_width_cm-1": 50, "percent_of_modes": [1, 8, 14, 11, 5, 9, 7, 7, 5, 5, 6, 2, 6, 5, 2, 2, 5]}, "mean_frequency_cm-1": 360, "mean_frequency_by_element_cm-1": {"Yb": 133, "Ta": 185, "O": 460}, "debye_temperature_of_the_mean_frequency_K": 690, "widest_gap_cm-1": 0, "zero_point_energy_meV_per_atom": 66.9, "vibrational_free_energy_meV_per_atom": {"50 K": 67, "100 K": 65, "200 K": 55, "298 K": 38, "600 K": -51, "1000 K": -224}, "vibrational_entropy_J_per_K_mol_atoms": {"50 K": 1.5, "100 K": 5.4, "200 K": 13.4, "298 K": 20.3, "600 K": 35.2, "1000 K": 47.3}, "isochoric_heat_capacity_J_per_K_mol_atoms": {"50 K": 3.3, "100 K": 8.3, "200 K": 15.2, "298 K": 19.0, "600 K": 23.0, "1000 K": 24.2}, "isochoric_specific_heat_at_298_K_J_per_g_K": 0.272, "mean_on_site_force_constant_N_per_m": {"Yb": 218, "Ta": 576, "O": 234}, "rms_displacement_along_one_axis_at_298_K_Å": {"Yb": 0.062, "Ta": 0.056, "O": 0.076}, "rms_displacement_along_one_axis_at_0_K_Å": {"Yb": 0.029, "Ta": 0.027, "O": 0.054}, "rms_displacement_by_axis_at_298_K_Å": {"Yb": {"a": 0.06, "b": 0.065, "c": 0.061}, "Ta": {"a": 0.056, "b": 0.059, "c": 0.053}, "O": {"a": 0.074, "b": 0.077, "c": 0.077}}}, "ground_state": {"method": "r²SCAN", "program": "dft", "energy_above_hull_meV_per_atom": 0, "magnetic_order": "ferromagnetic", "kind_of_order_is_decided_in_this_method": false}, "notes_on_the_results": {"notes": ["The zone's boundary is listed only where a wave doubles the cell. The softest mode there has 52% of its kinetic energy on Yb and 41% on Ta. Yb moves furthest.", "The spectrum has no gap wider than 6 cm⁻¹.", "The forces are those of its calculated ferromagnetic order at 0 K.", "The remaining notes are on the crystal's structure and ground state.", "The magnetic order is undecided, since the lowest states are too close to rank with confidence.", "The gap depends on the order: in r²SCAN and on the same k-points, another state, with opposed spins and no net moment, has a gap that is 0.11 eV wider."]}, "run_times": {"this_property": ["r²SCAN single point, 82 runs (spin-polarised): from 66 s (12 atoms, 384 k-points) to 11 min (24 atoms, 192 k-points) on 16 vCPUs (AMD EPYC), summing to 9.8 h.", "r²SCAN single point, 3 runs (24 atoms, 192 k-points, spin-polarised): 7.3 to 16 min each on 32 vCPUs (AMD EPYC), summing to 33 min.", "r²SCAN single point, with its SCF unconverged, 5 runs (24 atoms, 192 k-points, spin-polarised): 12 to 31 min each on 16 vCPUs (AMD EPYC), summing to 99 min.", "PBEsol+U single point, 5 runs (12 atoms, spin-polarised): from 9 s (36 k-points, light settings) to 80 s (280 k-points) on 4 vCPUs (AMD EPYC), summing to 2.6 min.", "PBEsol+U search for the lowest filling of the orbitals, 2 runs (12 atoms, 3×3×3 k-mesh, spin-polarised, light settings): 7 to 44 s each on 4 vCPUs (AMD EPYC).", "PBEsol+U relaxation (12 atoms, 72 k-points, spin-polarised, 10 steps): 47 s on 16 vCPUs (AMD EPYC).", "PBEsol+U single point with band energies, 2 runs (12 atoms, 280 k-points, spin-polarised): 24 s (bands at 20 k-points) and 28 s (bands at 149 k-points) on 16 vCPUs (AMD EPYC).", "PBEsol+U DFPT permittivity and Born charges with their ground state (12 atoms, 108 k-points, 144-point k-mesh for the field's response in a reduced basis, spin-polarised): 2.8 min on 16 vCPUs (AMD EPYC).", "phonopy, phonon spectrum and thermal properties from given force constants (12 atoms): 4 s on 4 vCPUs (AMD EPYC).", "phonopy, phonon density of states from given force constants (12 atoms): 2 s on 4 vCPUs (AMD EPYC).", "phonopy, phonon dispersion from given force constants (12 atoms): 1 s on 4 vCPUs (AMD EPYC).", "Together these used 203 vCPU-hours."]}}